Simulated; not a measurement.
{"formula": "MgHfIr4Zn2", "space_group": "P4/mmm", "property": "orbital make-up of the electronic states", "method": {"name": "r²SCAN, with Löwdin's projections of the states", "program": "our DFT code", "known_error": "In our tests on 61 crystals, our DFT code and VASP agreed within 0.05 eV on a centre and 1 point on a share nine times in ten, but another choice of orbitals often changes a share by 10 to 60% of itself, and typically moves a centre by 0.1 eV, or by 0.3 for an early metal's d and 0.7 for a metal's p."}, "notes": ["Our DFT code projects the states on free atoms' orbitals, made orthogonal by Löwdin's method, and our own script averages over energy, so counts and shares are approximate.", "A shell's centre is the mean energy of the middle 80% of its filled states, over all its element's atoms, and its marks are the means around their 10% and 90% points. Its count includes its share of the bonds, so a formally empty shell has one too.", "In our tests against measurement (in arXiv:1505.05245 and arXiv:2007.11150), r²SCAN put the d states of Zn and Cd 1.6 to 3.2 eV too high.", "Energies are from the Fermi level, and states are counted down to −12 eV, or −17 for Hf 5d and Zn 3d. A shell may have gaps between its marks, so its centre is a mean and needn't be a level. Weight in a distant band can pull a mark far out, and the centre too.", "Densities of states are of both spins, and are converged to about 5%, except beside narrow peaks and in dips. Those at the Fermi level are averaged over about 0.1 eV, so beside a steep edge they take in its tail.", "The rest of the states lies in shells that aren't named, such as most elements' outer s, or in no orbital, as between the atoms. Most metals' empty p shells aren't projected on, so their neighbours' counts and shares take in part of that weight.", "These states are calculated without spin–orbit coupling, which would split Hf 5d and Ir 5d."], "structure": {"cell": {"a": 4.368, "c": 6.175}, "sites": [["Mg", "1a", 0, 0, 0], ["Hf", "1d", 0.5, 0.5, 0.5], ["Ir", "4i", 0, 0.5, 0.2429], ["Zn", "1b", 0, 0, 0.5], ["Zn", "1c", 0.5, 0.5, 0]], "relaxed_in": "r²SCAN", "starting_structure": "a calculated one from the Open Quantum Materials Database"}, "values": {"filled_shells": {"Hf 5d": {"electrons_per_atom": 3.1, "centre_eV": -3.22, "lower_mark_eV": -6.1, "upper_mark_eV": -0.9}, "Ir 5d": {"electrons_per_atom": 8.3, "centre_eV": -2.41, "lower_mark_eV": -4.8, "upper_mark_eV": -0.8}, "Zn 3d": {"electrons_per_atom": 10.0, "centre_eV": -6.79, "lower_mark_eV": -7.0, "upper_mark_eV": -5.8}}, "states_at_the_fermi_level_per_eV_per_atom": 0.31, "mean_states_per_eV_per_atom_in_ranges_from_the_fermi_level": {"−1.5 to 0 eV": 1.01, "−0.3 to 0 eV": 0.39, "0 to 0.3 eV": 0.28, "0 to 1.5 eV": 0.19}, "shares_at_the_fermi_level_percent": {"Ir 5d": 56, "Hf 5d": 11, "Zn 3d": 1, "the rest": 31}, "states_at_the_fermi_level_per_eV_per_atom_of_its_element": {"Hf 5d": 0.28, "Ir 5d": 0.36, "Zn 3d": 0.014}}, "ground_state": {"method": "r²SCAN", "program": "our DFT code", "energy_above_hull_meV_per_atom": 54, "magnetic_order": "none"}, "notes_on_the_results": {"notes": ["Within 1.5 eV of the Fermi level the density of states, per eV and atom and averaged over about 0.1 eV, is highest (1.45) at the lower end of that range. Within 1.5 eV of the Fermi level it is lowest (0.11) at +1.00 eV."]}, "run_times": {"this_property": ["Our DFT code, r²SCAN single point with density of states (8 atoms, 384 k-points, 2,475-point k-mesh for the density of states): 23 s on 4 vCPUs (AMD EPYC)."]}}